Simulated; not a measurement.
{"material": "amorphous SiO₂/largely crystalline HfO₂ with an oxide layer of 75% Ce and 25% Dy", "family": "dipole layers between amorphous silica and largely crystalline hafnia", "design": {"dopant": "Ce", "codopant": "Dy", "share": 25}, "added_cations_1e14_per_cm2": {"Ce": 5.44, "Dy": 1.81}, "method": "Learned potentials made this structure. NEP89 quenched the two films, and PET-MAD relaxed them, and then, with every mass set to 25 u, melted the middle of the stack at 5000 K, held it at 3200 K for 4.5 ps, cooled it to 1400 K in 9 ps and then to 100 K, and relaxed it. r²SCAN in our DFT code at 500 eV (PAW, Γ point, dipole correction) then relaxed it for up to 12 steps, towards 0.12 eV/Å. Atoms tagged 0 stayed where the potentials put them, and those tagged 2 moved as one body. The undoped stacks' and crystalline oxides' values were calculated beforehand in our DFT code, with the same PAW files. A threshold shift is the vacuum step of a blank, which is the same stack with a layer of HfO₂, less this stack's. The learned potential is poor for open 4f shells, so it melted Y in place of Dy, and only the DFT relaxation tells the two apart. There Dy is trivalent, with its 4f electrons held in the core, so their levels are left out of the gap.", "check_against_measurements": "This method missed its check: for six elements, differences between mean shifts were 0.32 V off, where 0.25 was allowed and predicting no change gives 0.44. That supports a large change's direction, and not its size. The other quantities are unchecked. No measured shift was compared for Ce. Measured with Dy alone, in other stacks: about −0.25 V from a 1 nm cap, of which an unknown share reached the interface (Van Elshocht et al., Journal of Vacuum Science and Technology B 27, 209, 2009).", "limits": "There is no silicon channel, gate metal or fixed charge, and the layer was put at the interface by hand. The potentials have no explicit long-range electrostatics. PET-MAD's energies favour large dipoles more than r²SCAN's do, so it probably exaggerates differences between layers. The slab's free faces can set its gap. The melt's height is fixed by an assumed volume for each oxide, which the added thickness mostly repeats.", "note": "This is one small glass. Its step scatters from glass to glass by 0.6 to 1.2 V, depending on the layer, so only the mean of many is a prediction. A state's shares are as our DFT code divides it among the atoms, and another division would give other shares.", "caution": "Some of these results are doubtful; see the notes after them.", "zero_of_the_shifts": "The blank only adds HfO₂ to HfO₂, which should shift nothing, yet its vacuum step lies 0.26 ± 0.05 V from that of the stack with no layer, for an unknown cause. So the zero of these shifts is unsure by about that much, and those from the blank were mostly more negative than the measured ones.", "threshold_shift_of_all_cells_V": {"mean": -0.391, "standard_error": 0.057, "cells": 126, "mean_from_the_stack_with_no_layer": -0.13}, "r2SCAN": {"vacuum_step_hafnia_less_silica_eV": -0.677, "slab_gap_eV": 1.631, "highest_filled_state_shares": {"O": 0.93, "Si": 0.0, "Hf": 0.04, "Ce": 0.02, "Dy": 0.0}, "lowest_empty_state_shares": {"O": 0.04, "Si": 0.0, "Hf": 0.0, "Ce": 0.96, "Dy": 0.0}, "threshold_shift_V": -0.751, "largest_force_left_eV_per_angstrom": 0.09, "dopants": {"Ce": {"effective_coordination_number": 5.1, "oxygen_bond_angstrom": 2.225, "share_of_its_oxygens_on_Si": 0.4, "share_of_its_oxygens_on_Hf": 0.52}, "Dy": {"effective_coordination_number": 5.48, "oxygen_bond_angstrom": 2.267, "share_of_its_oxygens_on_Si": 0.58, "share_of_its_oxygens_on_Hf": 0.08}}, "Si_O_Si_bridges": 41, "oxygens_on_one_Si": 14, "O_O_bonds": 0}, "structure_from_the_learned_potentials": {"cell_angstrom": [10.5, 10.5, 30.0], "elements": "O Si Si Si O O O Si O O O Si Si O Si O Si Si Si O Si O O Si O O O Si Si O O O O O Si O O Si O O Si O O O O Si O O Si O O O O Si O Si O O O Si Si O O Si O O O O O O O O O O O O O O O Hf O O O Hf O O O Hf O O Hf O Hf O O O O Hf O O O Hf O O Hf O O Hf Hf Hf O O O Hf O Hf O O O O O Hf Hf Hf Hf O O O Hf Hf O O Hf O O O Hf Hf Hf O Hf O O O Ce O Ce O O O Ce Ce O O Dy O O O O O Dy O Ce O O O Ce", "tags": "00111100000110111001000110100110001110100111110011010100111110001101111012212111111212121221211121122221122121122121221212122111122212221121222111111111111111111111111", "positions_angstrom": [[3.377, 3.662, 6.148], [4.443, 4.417, 7.132], [7.207, 6.636, 9.278], [6.604, 8.344, 17.508], [10.424, 3.906, 14.394], [2.353, 6.969, 11.97], [4.053, 10.207, 8.596], [3.452, 9.07, 7.594], [10.32, 10.194, 5.961], [0.429, 7.787, 7.245], [9.6, 4.135, 7.459], [3.461, 9.874, 12.414], [5.046, 0.084, 9.819], [0.727, 4.237, 5.504], [5.917, 5.174, 11.777], [4.998, 1.717, 9.908], [1.233, 8.086, 11.571], [1.226, 7.245, 8.593], [0.24, 4.218, 8.578], [4.912, 6.337, 12.259], [5.361, 7.169, 7.076], [0.87, 9.965, 8.416], [9.397, 2.346, 5.471], [8.856, 8.134, 12.943], [0.757, 1.235, 10.266], [4.699, 8.564, 6.69], [8.893, 8.995, 14.328], [9.644, 3.925, 5.872], [10.428, 0.563, 9.091], [3.748, 0.654, 13.339], [9.119, 10.368, 9.723], [4.219, 6.012, 7.009], [7.773, 5.666, 8.104], [6.551, 6.678, 6.084], [1.135, 2.685, 10.826], [4.996, 3.912, 11.203], [0.054, 3.693, 10.094], [0.819, 9.331, 6.916], [10.252, 10.192, 16.219], [2.749, 7.837, 8.431], [1.814, 3.294, 6.351], [8.188, 7.872, 9.63], [3.354, 7.048, 18.916], [8.108, 8.015, 17.044], [6.306, 0.333, 14.294], [3.625, 6.97, 13.004], [6.019, 4.172, 6.739], [0.948, 5.666, 8.689], [7.976, 9.367, 10.262], [6.579, 10.058, 9.76], [9.992, 1.498, 7.838], [10.418, 7.978, 12.469], [1.41, 1.772, 5.94], [4.196, 3.134, 10.022], [2.364, 9.515, 6.465], [7.235, 5.285, 6.594], [3.969, 8.566, 13.32], [2.684, 2.962, 10.521], [0.767, 7.833, 10.039], [1.151, 0.326, 15.713], [0.949, 2.721, 14.005], [4.112, 3.984, 8.656], [5.928, 7.349, 8.604], [10.37, 1.303, 6.257], [6.828, 5.736, 10.556], [0.976, 2.72, 12.401], [1.483, 3.366, 7.949], [8.095, 9.166, 11.863], [4.446, 9.926, 11.142], [0.465, 1.239, 14.49], [8.059, 1.048, 16.974], [8.346, 4.826, 5.478], [6.626, 9.651, 18.553], [3.204, 5.463, 22.712], [10.202, 0.212, 22.709], [8.372, 9.467, 20.453], [6.702, 7.99, 22.522], [6.65, 1.77, 18.924], [4.746, 4.006, 17.38], [3.165, 8.373, 20.356], [5.068, 6.841, 20.89], [10.216, 9.75, 18.751], [4.975, 9.426, 20.515], [10.203, 3.989, 24.098], [3.137, 9.874, 18.838], [8.452, 2.695, 24.469], [8.464, 4.156, 20.578], [1.453, 1.325, 22.991], [1.481, 1.622, 20.824], [4.952, 7.947, 24.477], [3.204, 3.987, 24.094], [10.091, 6.407, 15.293], [4.955, 1.324, 22.992], [2.326, 3.058, 14.786], [1.419, 6.916, 20.756], [3.179, 1.975, 18.84], [3.202, 2.736, 22.508], [8.503, 0.524, 19.024], [4.896, 1.607, 20.829], [1.457, 5.135, 24.528], [3.203, 0.209, 22.706], [8.453, 6.581, 23.009], [1.452, 2.695, 24.462], [1.48, 6.792, 17.081], [3.294, 2.702, 16.724], [8.453, 10.392, 24.525], [10.204, 5.465, 22.716], [6.668, 8.301, 20.464], [10.202, 9.244, 24.104], [10.2, 3.127, 20.398], [7.872, 4.719, 16.558], [4.953, 2.694, 24.464], [10.196, 2.74, 22.51], [1.41, 0.508, 19.102], [4.954, 5.134, 24.527], [10.166, 8.364, 20.392], [10.194, 7.991, 22.523], [8.45, 7.948, 24.484], [3.153, 4.661, 19.21], [6.702, 2.738, 22.509], [6.652, 4.461, 18.903], [8.452, 1.328, 22.994], [6.711, 3.066, 20.48], [4.955, 6.576, 23.005], [6.704, 3.987, 24.097], [3.218, 6.215, 14.342], [10.161, 1.758, 18.913], [1.363, 4.187, 20.691], [4.836, 0.506, 19.054], [3.203, 9.243, 24.101], [6.705, 5.463, 22.714], [1.454, 10.39, 24.522], [1.499, 5.751, 18.979], [4.952, 10.39, 24.523], [1.45, 7.948, 24.476], [8.455, 5.136, 24.529], [4.874, 5.586, 19.232], [3.142, 3.134, 20.502], [6.703, 9.242, 24.103], [1.401, 9.464, 20.578], [1.453, 6.577, 23.006], [6.704, 0.21, 22.709], [3.201, 7.988, 22.52], [8.372, 6.935, 20.782], [10.244, 8.048, 16.601], [2.191, 9.689, 15.333], [8.471, 5.63, 18.776], [5.472, 8.455, 16.43], [10.183, 7.121, 18.801], [6.369, 7.147, 18.67], [8.412, 0.5, 14.99], [6.604, 3.032, 16.86], [1.955, 4.211, 17.116], [6.687, 4.405, 12.959], [4.408, 9.945, 15.339], [4.697, 1.01, 17.001], [1.732, 1.217, 16.939], [1.964, 9.529, 11.864], [4.981, 4.158, 20.738], [4.874, 2.811, 15.15], [8.463, 4.964, 14.404], [10.274, 4.544, 18.759], [5.683, 2.234, 13.454], [8.184, 6.711, 13.124], [8.409, 1.604, 20.826], [7.616, 2.603, 14.641], [1.561, 5.356, 15.438]]}, "structure_after_r2SCAN": {"cell_angstrom": [10.5, 10.5, 30.0], "elements": "O Si Si Si O O O Si O O O Si Si O Si O Si Si Si O Si O O Si O O O Si Si O O O O O Si O O Si O O Si O O O O Si O O Si O O O O Si O Si O O O Si Si O O Si O O O O O O O O O O O O O O O Hf O O O Hf O O O Hf O O Hf O Hf O O O O Hf O O O Hf O O Hf O O Hf Hf Hf O O O Hf O Hf O O O O O Hf Hf Hf Hf O O O Hf Hf O O Hf O O O Hf Hf Hf O Hf O O O Ce O Ce O O O Ce Ce O O Dy O O O O O Dy O Ce O O O Ce", "tags": "00111100000110111001000110100110001110100111110011010100111110001101111012212111111212121221211121122221122121122121221212122111122212221121222111111111111111111111111", "positions_angstrom": [[3.377, 3.662, 6.148], [4.443, 4.417, 7.132], [7.203, 6.652, 9.281], [6.195, 8.676, 17.563], [10.188, 4.158, 14.248], [2.094, 7.03, 12.164], [4.053, 10.207, 8.596], [3.452, 9.07, 7.594], [10.32, 10.194, 5.961], [0.429, 7.787, 7.245], [9.6, 4.135, 7.459], [3.413, 9.92, 12.322], [5.019, 0.102, 9.822], [0.727, 4.237, 5.504], [5.749, 5.326, 11.76], [4.868, 1.729, 9.996], [1.101, 8.18, 11.571], [1.226, 7.245, 8.593], [0.24, 4.218, 8.578], [4.678, 6.466, 12.153], [5.361, 7.169, 7.076], [0.87, 9.965, 8.416], [9.397, 2.346, 5.471], [8.684, 8.334, 12.943], [0.78, 1.264, 10.23], [4.699, 8.564, 6.69], [8.662, 9.177, 14.341], [9.644, 3.925, 5.872], [10.428, 0.563, 9.091], [3.663, 0.774, 13.141], [9.126, 10.38, 9.742], [4.219, 6.012, 7.009], [7.773, 5.666, 8.104], [6.551, 6.678, 6.084], [1.061, 2.715, 10.838], [4.928, 3.99, 11.189], [-0.015, 3.699, 10.078], [0.819, 9.331, 6.916], [9.982, 10.325, 16.252], [2.749, 7.837, 8.431], [1.814, 3.294, 6.351], [8.153, 7.911, 9.647], [2.807, 7.484, 19.057], [7.687, 8.181, 17.18], [6.134, 0.519, 14.273], [3.465, 7.062, 13.068], [6.019, 4.172, 6.739], [0.948, 5.666, 8.689], [7.92, 9.427, 10.23], [6.57, 10.163, 9.662], [9.992, 1.498, 7.838], [10.246, 8.275, 12.418], [1.41, 1.772, 5.94], [4.113, 3.176, 10.045], [2.364, 9.515, 6.465], [7.235, 5.285, 6.594], [3.801, 8.669, 13.349], [2.605, 3.083, 10.585], [0.73, 7.814, 10.038], [0.817, 0.576, 15.755], [0.664, 2.91, 13.976], [4.112, 3.984, 8.656], [5.928, 7.349, 8.604], [10.37, 1.303, 6.257], [6.749, 5.796, 10.571], [0.772, 2.711, 12.389], [1.483, 3.366, 7.949], [7.905, 9.317, 11.84], [4.494, 9.847, 11.125], [0.06, 1.507, 14.58], [7.672, 1.319, 17.021], [8.346, 4.826, 5.478], [6.221, 9.996, 18.579], [2.688, 5.982, 22.768], [9.687, 0.731, 22.765], [7.871, 9.95, 20.568], [6.187, 8.509, 22.578], [6.171, 2.169, 18.949], [4.33, 4.173, 17.208], [2.666, 8.86, 20.454], [4.546, 7.343, 20.964], [9.707, 10.195, 18.839], [4.51, 9.905, 20.563], [9.688, 4.508, 24.154], [2.634, 10.286, 18.932], [7.936, 3.214, 24.525], [7.953, 4.623, 20.567], [0.938, 1.844, 23.048], [0.991, 2.124, 20.851], [4.437, 8.466, 24.533], [2.688, 4.506, 24.15], [9.789, 6.59, 15.28], [4.439, 1.843, 23.048], [2.059, 3.188, 14.724], [0.911, 7.401, 20.872], [2.746, 2.354, 18.863], [2.686, 3.255, 22.564], [8.028, 0.948, 19.103], [4.408, 2.102, 20.866], [0.941, 5.654, 24.584], [2.688, 0.728, 22.762], [7.938, 7.1, 23.065], [0.937, 3.214, 24.518], [1.066, 6.998, 17.117], [2.913, 2.868, 16.675], [7.938, 10.911, 24.582], [9.688, 5.984, 22.772], [6.196, 8.76, 20.52], [9.687, 9.763, 24.16], [9.712, 3.591, 20.435], [7.503, 4.982, 16.57], [4.438, 3.213, 24.52], [9.68, 3.259, 22.567], [0.905, 0.933, 19.164], [4.438, 5.653, 24.583], [9.662, 8.822, 20.446], [9.679, 8.51, 22.579], [7.935, 8.468, 24.54], [2.696, 5.04, 19.098], [6.186, 3.257, 22.565], [6.086, 4.891, 18.914], [7.937, 1.847, 23.05], [6.196, 3.513, 20.503], [4.44, 7.095, 23.061], [6.189, 4.506, 24.153], [3.179, 6.285, 14.424], [9.666, 2.205, 18.968], [0.909, 4.682, 20.722], [4.344, 0.917, 19.116], [2.688, 9.762, 24.157], [6.19, 5.982, 22.77], [0.939, 10.909, 24.579], [1.014, 6.194, 19.16], [4.437, 10.909, 24.58], [0.935, 8.467, 24.532], [7.94, 5.655, 24.586], [4.365, 6.065, 19.372], [2.665, 3.573, 20.505], [6.188, 9.761, 24.159], [0.888, 9.941, 20.665], [0.938, 7.096, 23.062], [6.189, 0.729, 22.765], [2.685, 8.507, 22.576], [7.863, 7.404, 20.8], [9.826, 8.192, 16.61], [1.979, 10.134, 15.255], [7.96, 6.043, 18.798], [5.164, 8.776, 16.389], [9.77, 7.537, 18.877], [5.831, 7.55, 18.745], [8.148, 0.717, 15.068], [6.207, 3.318, 16.839], [1.514, 4.325, 16.976], [6.447, 4.626, 13.024], [4.173, 10.294, 15.286], [4.266, 1.221, 17.05], [1.281, 1.474, 17.016], [1.939, 9.582, 11.718], [4.46, 4.647, 20.825], [4.586, 2.788, 15.094], [8.215, 5.165, 14.42], [9.807, 4.974, 18.811], [5.516, 2.418, 13.39], [8.046, 6.89, 13.085], [7.905, 2.107, 20.876], [7.374, 2.809, 14.628], [1.316, 5.586, 15.435]]}, "notes_on_the_results": {"known_limit": "Where our DFT code holds a lanthanide's 4f shell in the core, it uses pslibrary's PAW files with an added f projector. That projector was set by agreement with VASP, so a repeat in VASP isn't wholly independent. "}, "run_times": ["melt and quench of 2 cells with the learned potential PET-MAD, 64 runs (167 atoms): 2,269 to 6,037 s each on 4 vCPUs (AMD EPYC, Intel Xeon).", "r²SCAN relaxation in our DFT code, 127 runs (167 atoms): 453 to 4,989 s each on 16 vCPUs (AMD EPYC, Intel Xeon).", "HSE06 single point in our DFT code, 4 runs (167 atoms): 740 to 1,771 s each on 16 vCPUs (Intel Xeon).", "r²SCAN relaxation in our DFT code, with no result as it passed its time limit: 21,604 s on 16 vCPUs (Intel Xeon)."]}